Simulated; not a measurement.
{"formula": "Fe4Ni3Pt4", "space_group": "Immm", "property": "magnetocrystalline anisotropy and orbital moments", "method": {"name": "r²SCAN with spin–orbit coupling, in the projected form, by second variation, summed by tetrahedra", "program": "dft", "known_error": "On 20 ferromagnetic metals in our tests, given their measured structures and orders, it had the measured easy direction for 16 and the anisotropy constant within a factor of two for 10, but another order can reverse its sign. r²SCAN has no unique form for spins that can tilt. On 60 random magnets with small cells, in the DFT code but with smearing, older PAW data and coarser k-meshes, the spin–orbit part in its multicollinear form, which we trust less, differed from the projected form's by a median of 21%, and had the other sign for 6. In the projected form, second variation came within 10% of self-consistent runs for 56 of the 58 of those that had both."}, "notes": ["The anisotropy field is 2K/M, the magnetic hardness is √(K/μ₀M²), and the bound on the energy product is for a coercivity as large as that field.", "With so heavy an element, second variation can be a third off a self-consistent result.", "The anisotropy is for 0 K, and includes the dipolar energy. We haven't tested the orbital moments against measurements.", "An element's sites are numbered as they come in the structure.", "The remaining notes are on the crystal's structure and ground state.", "r²SCAN puts the magnetic metals Cr, Fe and Co too low in energy beside many of their compounds, so one that has been made can seem unstable, most of all where that element is among its competing phases.", "r²SCAN can give a metal moments that are too large, or that the real one lacks, and can choose the wrong order."], "structure": {"cell": {"a": 2.72, "b": 3.531, "c": 29.827}, "sites": [["Fe", "4i", 0, 0, 0.093], ["Fe", "4i", 0, 0, 0.2738], ["Ni", "2a", 0, 0, 0], ["Ni", "4i", 0, 0, 0.3663], ["Pt", "4i", 0, 0, 0.1811], ["Pt", "4i", 0, 0, 0.4538]], "relaxed_in": "r²SCAN", "starting_structure": "a calculated one from the Alexandria database"}, "values": {"anisotropy_constant_MJ_per_m3": 0.94, "anisotropy_energy_meV_per_magnetic_atom": 0.12, "easy_axis": "b", "hard_axis": "a", "direction_is_clear_of_the_k_point_error": true, "anisotropy_field_T": 1.8, "magnetic_hardness_parameter": 0.82, "bound_on_the_energy_product_kJ_per_m3": 345, "spin_magnetisation_T": 1.32, "orbital_moments_μB": {"spins along b": {"Fe1": 0.072, "Fe2": 0.054, "Ni1": 0.044, "Ni2": 0.027, "Pt1": 0.092, "Pt2": 0.097}, "spins along c": {"Fe1": 0.074, "Fe2": 0.069, "Ni1": 0.048, "Ni2": 0.047, "Pt1": 0.087, "Pt2": 0.089}}}, "ground_state": {"method": "r²SCAN", "program": "dft", "energy_above_hull_meV_per_atom": 67, "magnetic_order": "ferromagnetic"}, "notes_on_the_results": {"notes": ["Spin–orbit coupling is added to the collinear state by second variation. In r²SCAN the spin moments within atomic spheres are Fe1 3.28, Fe2 3.16, Ni1 0.87, Ni2 0.79, Pt1 0.38, Pt2 0.40 μB. The magnetic atoms are taken to be those of Fe1, Fe2, Ni1 and Ni2.", "The easiest direction is b. Spins along c cost 0.120 meV per magnetic atom more, and along a, the hardest, 0.155. The barrier between the first two is K = 0.94 MJ/m³, to within about 0.10 from the k-points and how they are summed.", "In meV per magnetic atom, the energy along c less that along b is made of +0.094 from spin–orbit coupling in second variation with smearing, +0.008 from removing the smearing and +0.018 from the dipolar fields between the atoms (without a sample's shape). Half the change in each element's spin–orbit energy is Fe −0.059, Ni −0.106, Pt +0.203. That splits what two elements cause together equally between them, and would add up to the first part if second order were exact. Here the shares add up to +0.038, which is far from it, so they are at best a rough guide to which element causes the anisotropy.", "Orbital moments are means over a site's atoms, projected on orthogonalised (Löwdin) atomic orbitals, in second variation, and positive where parallel to the atom's spin.", "The dipolar part is summed over the spin density of the run without spin–orbit coupling. It leaves out each atom's field on itself, taking an atom to be all the points that lie nearest to it.", "In its projected form, r²SCAN sees the spin density only along the direction that is being tested, so a tilt of the spins away from that direction has no exchange field.", "The finest k-mesh has 10,584 points. The directions' energies are summed on it by tetrahedra, which have no smearing but converge more slowly with the k-mesh. The density, the spin and orbital moments and the elements' shares have a Gaussian smearing of 0.1 eV. The PAW data and the cutoff, of 627 eV, are the defaults of the DFT code."]}, "run_times": {"this_property": ["r²SCAN single point (11 atoms, 392 k-points, spin-polarised): 67 s on 8 vCPUs (Intel Xeon).", "NumPy and SciPy, dipolar sum over the spin density: 4 s on 8 vCPUs (Intel Xeon).", "r²SCAN single point with force-theorem magnetic anisotropy, continued from the converged state, 3 runs (11 atoms, 392 k-points, spin-polarised): from 87 s to 12 min (10,584-point k-mesh for the non-self-consistent bands) on 8 vCPUs (Intel Xeon), summing to 19 min.", "Together these used 2.6 vCPU-hours."]}}